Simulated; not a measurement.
{"formula": "C8H15N3O2S", "space_group": "P-1", "property": "electric field gradients and quadrupole couplings", "method": {"name": "r²SCAN+rVV10", "program": "dft", "known_error": "In our tests on 74 crystals, 83 quadrupole couplings of various elements lay typically 10% from the measured ones, and within 25% four times in five, though small ones can be far off."}, "notes": ["The gradients are for atoms at rest. Vzz is the tensor's principal value of largest size. A coupling is the size of eQVzz/h, for the isotope's tabulated quadrupole moment Q (Stone, IAEA, INDC(NDS)-0833, 2021). A site's number counts its element's sites in the structure's order.", "Our tests had no ²H, and no ¹⁴N in a molecule. Where water or a CH₃, NH₃ or NH₄ group turns, a measured coupling is an average, and can be far smaller.", "The remaining notes are on the crystal's structure and ground state.", "In a crystal of molecules, the gap in r²SCAN+rVV10 was typically 35 to 45% narrower than by G₀W₀ in our tests."], "caution": "Some of these results are doubtful; see the notes after them.", "structure": {"cell": {"a": 8.326, "b": 8.696, "c": 8.845, "alpha": 99.28, "beta": 117.36, "gamma": 108.91}, "sites": [["C", "2i", 0.0772, 0.0384, 0.2795], ["C", "2i", 0.0969, 0.3748, 0.6439], ["C", "2i", 0.1393, 0.0278, 0.8808], ["C", "2i", 0.2159, 0.7779, 0.858], ["C", "2i", 0.2807, 0.5222, 0.8194], ["C", "2i", 0.3463, 0.0087, 0.7584], ["C", "2i", 0.4084, 0.7545, 0.7215], ["C", "2i", 0.4283, 0.9135, 0.7018], ["H", "2i", 0.0413, 0.6186, 0.3807], ["H", "2i", 0.0829, 0.037, 0.405], ["H", "2i", 0.0864, 0.2494, 0.6546], ["H", "2i", 0.1087, 0.3825, 0.5271], ["H", "2i", 0.1401, 0.9543, 0.2495], ["H", "2i", 0.145, 0.0105, 1.0018], ["H", "2i", 0.1716, 0.1715, 0.3018], ["H", "2i", 0.2302, 0.1652, 0.9142], ["H", "2i", 0.2652, 0.52, 0.9346], ["H", "2i", 0.2616, 0.5652, 0.2356], ["H", "2i", 0.4197, 0.5149, 0.8501], ["H", "2i", 0.4449, 0.6495, 0.4603], ["H", "2i", 0.4514, 0.5103, 0.3111], ["H", "2i", 0.4974, 0.7144, 0.3055], ["H", "2i", 0.5115, 0.9662, 0.6428], ["O", "2i", 0.3581, 0.1525, 0.7461], ["O", "2i", 0.4737, 0.6603, 0.6676], ["N", "2i", 0.2395, 0.9337, 0.8358], ["N", "2i", 0.3062, 0.6938, 0.8061], ["N", "2i", 0.4139, 0.6114, 0.3279], ["S", "2i", 0.0823, 0.6927, 0.9468]], "relaxed_in": "r²SCAN+rVV10", "starting_structure": "a measured one from the Crystallography Open Database"}, "values": {"sites": {"C1": {"Vzz_1e21_V_per_m2": 0.88, "asymmetry": 0.09}, "C2": {"Vzz_1e21_V_per_m2": 0.89, "asymmetry": 0.39}, "C3": {"Vzz_1e21_V_per_m2": 3.95, "asymmetry": 0.34}, "C4": {"Vzz_1e21_V_per_m2": -1.88, "asymmetry": 0.95}, "C5": {"Vzz_1e21_V_per_m2": 3.79, "asymmetry": 0.3}, "C6": {"Vzz_1e21_V_per_m2": -3.07, "asymmetry": 0.68}, "C7": {"Vzz_1e21_V_per_m2": -3.03, "asymmetry": 0.6}, "C8": {"Vzz_1e21_V_per_m2": -0.43, "asymmetry": 0.16}, "H1": {"Vzz_1e21_V_per_m2": 2.83, "asymmetry": 0.02, "isotope": "2H", "quadrupole_coupling_size_MHz": 0.196, "highest_NQR_line_MHz": 0.148}, "H2": {"Vzz_1e21_V_per_m2": 2.79, "asymmetry": 0.02, "isotope": "2H", "quadrupole_coupling_size_MHz": 0.193, "highest_NQR_line_MHz": 0.146}, "H3": {"Vzz_1e21_V_per_m2": 2.82, "asymmetry": 0.04, "isotope": "2H", "quadrupole_coupling_size_MHz": 0.195, "highest_NQR_line_MHz": 0.148}, "H4": {"Vzz_1e21_V_per_m2": 2.8, "asymmetry": 0.03, "isotope": "2H", "quadrupole_coupling_size_MHz": 0.193, "highest_NQR_line_MHz": 0.146}, "H5": {"Vzz_1e21_V_per_m2": 2.77, "asymmetry": 0.03, "isotope": "2H", "quadrupole_coupling_size_MHz": 0.191, "highest_NQR_line_MHz": 0.145}, "H6": {"Vzz_1e21_V_per_m2": 2.75, "asymmetry": 0.08, "isotope": "2H", "quadrupole_coupling_size_MHz": 0.19, "highest_NQR_line_MHz": 0.146}, "H7": {"Vzz_1e21_V_per_m2": 2.79, "asymmetry": 0.03, "isotope": "2H", "quadrupole_coupling_size_MHz": 0.193, "highest_NQR_line_MHz": 0.146}, "H8": {"Vzz_1e21_V_per_m2": 2.76, "asymmetry": 0.08, "isotope": "2H", "quadrupole_coupling_size_MHz": 0.191, "highest_NQR_line_MHz": 0.147}, "H9": {"Vzz_1e21_V_per_m2": 2.75, "asymmetry": 0.07, "isotope": "2H", "quadrupole_coupling_size_MHz": 0.19, "highest_NQR_line_MHz": 0.146}, "H10": {"Vzz_1e21_V_per_m2": 3.17, "asymmetry": 0.03, "isotope": "2H", "quadrupole_coupling_size_MHz": 0.219, "highest_NQR_line_MHz": 0.166}, "H11": {"Vzz_1e21_V_per_m2": 2.83, "asymmetry": 0.06, "isotope": "2H", "quadrupole_coupling_size_MHz": 0.196, "highest_NQR_line_MHz": 0.15}, "H12": {"Vzz_1e21_V_per_m2": 2.36, "asymmetry": 0.03, "isotope": "2H", "quadrupole_coupling_size_MHz": 0.163, "highest_NQR_line_MHz": 0.124}, "H13": {"Vzz_1e21_V_per_m2": 2.65, "asymmetry": 0.01, "isotope": "2H", "quadrupole_coupling_size_MHz": 0.183, "highest_NQR_line_MHz": 0.138}, "H14": {"Vzz_1e21_V_per_m2": 2.12, "asymmetry": 0.01, "isotope": "2H", "quadrupole_coupling_size_MHz": 0.147, "highest_NQR_line_MHz": 0.111}, "H15": {"Vzz_1e21_V_per_m2": 3.01, "asymmetry": 0.12, "isotope": "2H", "quadrupole_coupling_size_MHz": 0.208, "highest_NQR_line_MHz": 0.162}, "O1": {"Vzz_1e21_V_per_m2": -12.6, "asymmetry": 0.79, "isotope": "17O", "quadrupole_coupling_size_MHz": 7.8, "highest_NQR_line_MHz": 2.14}, "O2": {"Vzz_1e21_V_per_m2": -12.3, "asymmetry": 0.98, "isotope": "17O", "quadrupole_coupling_size_MHz": 7.61, "highest_NQR_line_MHz": 2.02}, "N1": {"Vzz_1e21_V_per_m2": -6.58, "asymmetry": 0.21, "Vzz_axis": "at 89° to its shortest bond (to C)", "isotope": "14N", "quadrupole_coupling_size_MHz": 3.25, "highest_NQR_line_MHz": 2.61}, "N2": {"Vzz_1e21_V_per_m2": -6.85, "asymmetry": 0.18, "Vzz_axis": "at 89° to its shortest bond (to C)", "isotope": "14N", "quadrupole_coupling_size_MHz": 3.38, "highest_NQR_line_MHz": 2.69}, "N3": {"Vzz_1e21_V_per_m2": 1.15, "asymmetry": 0.84, "Vzz_axis": "at 13° to the line to its nearest atom, an H", "isotope": "14N", "quadrupole_coupling_size_MHz": 0.568, "highest_NQR_line_MHz": 0.545}, "S": {"Vzz_1e21_V_per_m2": 22.1, "asymmetry": 0.8, "isotope": "33S", "quadrupole_coupling_size_MHz": 37.1, "highest_NQR_line_MHz": 20.4}}}, "ground_state": {"method": "r²SCAN+rVV10", "program": "dft", "energy_above_hull_meV_per_atom": 114, "magnetic_order": "none"}, "notes_on_the_results": {"notes": ["By Löwdin's projections, N1's p orbital along the axis of Vzz holds 1.51 electrons, and the two across it 1.19 each on average; N2's p orbital along the axis of Vzz holds 1.51 electrons, and the two across it 1.19 each on average; N3's p orbital along the axis of Vzz holds 1.39 electrons, and the two across it 1.43 each on average. These counts move charge from anions to cations, so they compare only between sites with like neighbours, and to about 0.03 electron. In our tests such counts followed large changes of a gradient, but not always those of about 10%.", "Where the asymmetry is near 1, Vzz's sign and axis say little.", "The remaining notes are on the crystal's structure and ground state.", "Its volume ends 6% smaller than in the measured structure from which it began. The calculation leaves out thermal and zero-point expansion."]}, "run_times": {"this_property": ["r²SCAN+rVV10 single point with electric field gradients (58 atoms, 100 k-points): 24 s on 16 vCPUs (AMD EPYC).", "r²SCAN+rVV10 single point (58 atoms, 100 k-points): 39 s on 16 vCPUs (AMD EPYC).", "Together these used 17 vCPU-minutes."]}}